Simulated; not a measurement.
{"formula": "Ag6Ga5Al", "space_group": "C2/m", "property": "plasma frequency and Fermi velocity", "method": {"name": "r²SCAN", "program": "The DFT code and BoltzTraP2 26.3.1", "known_error": "In our tests on 28 metals, its plasma frequencies missed the measured ones by 13% in the median and were mostly too high, most of all in the magnets Fe and FeSn, at 1.7 and 2.6 times the measured."}, "notes": ["BoltzTraP2 interpolated the bands from 13868 irreducible k-points. The sums over the Fermi surface are at 300 K, without spin–orbit coupling. The plasma frequency is Drude's, unscreened. All electrons are taken to have one mean free path λ, which isn't calculated. Correlations that make electrons heavier are left out."], "structure": {"cell": {"a": 9.146, "b": 8.673, "c": 5.254, "beta": 102.35}, "sites": [["Ag", "4i", 0.2529, 0, 0.7414], ["Ag", "8j", 0.2467, 0.3344, 0.752], ["Ga", "2a", 0, 0, 0], ["Ga", "4g", 0, 0.3327, 0], ["Ga", "4h", 0, 0.1666, 0.5], ["Al", "2d", 0, 0.5, 0.5]], "relaxed_in": "r²SCAN", "starting_structure": "a calculated one from the Alexandria database"}, "values": {"plasma_frequency_eV": 8.0, "rms_fermi_velocity_1e5_m_per_s": 11.5, "resistivity_times_mean_free_path_1e-16_ohm_m2": 9.2, "lowest_plasma_frequency_eV": 6.89, "highest_plasma_frequency_eV": 8.51, "resistivity_times_mean_free_path_along_best_axis_1e-16_ohm_m2": 7.87, "resistivity_times_mean_free_path_along_worst_axis_1e-16_ohm_m2": 12.8}, "ground_state": {"method": "r²SCAN", "program": "dft", "energy_above_hull_meV_per_atom": 69, "magnetic_order": "none"}, "notes_on_the_results": {"notes": ["The plasma frequency is 8.51 eV along b, 8.49 along c and 6.89 normal to the bc plane, with a root mean square of 8.00. On their own k-mesh, these sums have 0.31 states per eV and atom at the Fermi level.", "The resistivity times λ is 7.87 × 10⁻¹⁶ Ω m² along b, 8.28 along c and 12.8 normal to the bc plane, with a harmonic mean of 9.20."]}, "run_times": {"this_property": ["r²SCAN single point with band energies, 32 runs (12 atoms, 256 k-points): from 9 s (bands at 115 k-points) to 85 s (bands at 990 k-points) on 16 vCPUs, summing to 20 min.", "BoltzTraP2, band interpolation and Boltzmann transport, 4 runs (12 atoms, 7 bands): from 15 s (115 irreducible k-points) to 39 s (2,288 irreducible k-points) on 4 vCPUs (AMD EPYC), summing to 86 s.", "BoltzTraP2, band interpolation and Boltzmann transport, 2 runs (12 atoms, 7 bands): 1.8 min (6,624 irreducible k-points) and 11 min (13,868 irreducible k-points) on 32 vCPUs (AMD EPYC).", "Together these used 12 vCPU-hours."]}}